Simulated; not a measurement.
{"formula": "C15H14F2O3S", "space_group": "P-1", "property": "band gap", "method": {"name": "HSE06, without phonons or spin–orbit coupling, but for the values that name the coupling", "program": "dft", "known_error": "In our tests on crystals of molecules or rare-gas atoms, HSE06's gap was 2 to 4.6 eV narrower than our G₀W₀'s and 3.8 narrower than one measured band gap, though 0.3 above one edge of absorption."}, "notes": ["Coordinates of k are in the reciprocal axes of the conventional cell."], "caution": "The crystal's structure or ground state is in some doubt; see the notes after the results.", "values": {"band_gap_eV": 4.91, "gap_type": "direct", "valence_top_at": "zone-boundary point k = (0.5, −0.5, 0)", "conduction_bottom_at": "zone-boundary point k = (0.5, −0.5, 0)", "least_direct_gap_eV": 4.91, "band_gap_with_spin_orbit_eV": 4.91}, "structure": {"cell": {"a": 6.897, "b": 7.992, "c": 12.068, "alpha": 92.05, "beta": 95.9, "gamma": 104.4}, "sites": [["C", "2i", 0.0127, 0.0666, 0.219], ["C", "2i", 0.0146, 0.7915, 0.8391], ["C", "2i", 0.093, 0.0974, 0.8227], ["C", "2i", 0.1438, 0.8119, 0.9375], ["C", "2i", 0.1721, 0.5411, 0.6731], ["C", "2i", 0.2271, 0.1226, 0.9206], ["C", "2i", 0.2488, 0.9785, 0.9775], ["C", "2i", 0.2531, 0.9409, 0.5341], ["C", "2i", 0.277, 0.6419, 0.583], ["C", "2i", 0.3136, 0.1198, 0.5511], ["C", "2i", 0.3296, 0.8351, 0.606], ["C", "2i", 0.3459, 0.3014, 0.9612], ["C", "2i", 0.4501, 0.1988, 0.6407], ["C", "2i", 0.4673, 0.916, 0.697], ["C", "2i", 0.4729, 0.9053, 0.2858], ["H", "2i", 0.1142, 0.0852, 0.2955], ["H", "2i", 0.0705, 0.2087, 0.7794], ["H", "2i", 0.1583, 0.7004, 0.983], ["H", "2i", 0.155, 0.4027, 0.6574], ["H", "2i", 0.1856, 0.6035, 0.5027], ["H", "2i", 0.2532, 0.5826, 0.756], ["H", "2i", 0.2484, 0.3903, 0.9617], ["H", "2i", 0.3494, 0.9967, 0.0546], ["H", "2i", 0.362, 0.8444, 0.2164], ["H", "2i", 0.4169, 0.602, 0.5783], ["H", "2i", 0.423, 0.3041, 0.0451], ["H", "2i", 0.4595, 0.3515, 0.9053], ["H", "2i", 0.4682, 0.1647, 0.2473], ["H", "2i", 0.4981, 0.3386, 0.6515], ["O", "2i", 0.0311, 0.4332, 0.331], ["O", "2i", 0.0757, 0.543, 0.1439], ["O", "2i", 0.3259, 0.4156, 0.2497], ["S", "2i", 0.1196, 0.4147, 0.2161], ["F", "2i", 0.1241, 0.8725, 0.443], ["F", "2i", 0.2412, 0.2167, 0.4765]], "relaxed_in": "r²SCAN+rVV10", "starting_structure": "a measured one from the Crystallography Open Database"}, "ground_state": {"method": "r²SCAN+rVV10", "program": "dft", "energy_above_hull_meV_per_atom": 230, "band_gap_eV": 4.08, "magnetic_order": "none"}, "notes_on_the_results": {"notes": ["The valence bands are as high at the zone-boundary point k = (0.5, 0, 0), to within 0.01 eV.", "The conduction bands are as low at a point near k = (−0.43, 0.37, 0.11), to within 0.01 eV.", "Spin–orbit coupling doesn't change the gap in r²SCAN on this structure, and so is taken not to change HSE06's.", "The remaining notes are on the crystal's structure and ground state.", "Its volume ends 16% smaller and its cell's a ends 8% shorter than in the measured structure from which it began. The calculation leaves out thermal and zero-point expansion."]}, "run_times": {"this_property": ["HSE06 single point with band energies (70 atoms, 12 k-points, bands at 7 k-points): 53 s on 32 vCPUs (Intel Xeon).", "r²SCAN single point, 2 runs (70 atoms): 17 s (18 k-points) and 17 s (72 k-points) on 16 vCPUs.", "r²SCAN single point with band energies, 3 runs (70 atoms, 18 k-points): from 13 s (bands at 15 k-points) to 23 s (bands at 94 k-points) on 16 vCPUs (AMD EPYC), summing to 58 s.", "r²SCAN+SOC single point with band energies (70 atoms, 18 k-points, with a search for the band edges over many further k-points): 35 s on 16 vCPUs (AMD EPYC).", "Together these used 62 vCPU-minutes.", "Of these, the runs added for a study of the band edges with spin–orbit coupling (methods run: r²SCAN, r²SCAN+SOC) used 34 vCPU-minutes.", "A calculation may also rest on runs that weren't added for it."]}}